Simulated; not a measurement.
{"formula": "BiMg2ScO6", "space_group": "R3", "property": "band gap", "method": {"name": "HSE06, without phonons or spin–orbit coupling, but for the values that name the coupling", "program": "dft", "known_error": "In our tests on 150 semiconductors to which it gave 1 to 4 eV, HSE06 missed the measured gap by 0.3 eV on average, and was up to about 1 eV too narrow in ionic ones."}, "notes": ["HSE06's band edges were sought on its k-mesh, at points where the ground state's bands lie at or near their edges, and where its own levels pointed to a narrower gap. So a place that symmetry doesn't fix is usually taken from those bands, and is only rough.", "The change that spin–orbit coupling makes to the gap is from HSE06 made self-consistent with it.", "Coordinates of k are in the reciprocal axes of the conventional cell."], "structure": {"cell": {"a": 5.294, "c": 14.24}, "sites": [["Bi", "3a", 0, 0, 0], ["Mg", "3a", 0, 0, 0.2075], ["Mg", "3a", 0, 0, 0.7069], ["Sc", "3a", 0, 0, 0.4955], ["O", "9b", 0.034, 0.6692, 0.7683], ["O", "9b", 0.0336, 0.3659, 0.2687]], "relaxed_in": "r²SCAN", "starting_structure": "a calculated one from the Alexandria database"}, "values": {"band_gap_eV": 3.56, "gap_type": "indirect", "valence_top_at": "near k = (0.12, 0.22, 0.05)", "conduction_bottom_at": "Γ", "least_direct_gap_eV": 3.64, "least_direct_gap_at": "Γ", "band_gap_with_spin_orbit_eV": 3.58, "least_direct_gap_with_spin_orbit_eV": 3.65}, "ground_state": {"method": "r²SCAN", "program": "dft", "energy_above_hull_meV_per_atom": 5, "band_gap_eV": 2.58, "band_gap_with_spin_orbit_eV": 2.6, "magnetic_order": "none"}, "run_times": {"this_property": ["HSE06 single point with band energies, 2 runs (10 atoms): 16 s (50 k-points, bands at 1 k-point) and 25 s (98 k-points, bands at 4 k-points) on 16 vCPUs (AMD EPYC).", "HSE06+SOC single point with band energies (10 atoms, 50 k-points, bands at 1 k-point): 1.7 min on 16 vCPUs (AMD EPYC).", "Together these used 38 vCPU-minutes."]}}